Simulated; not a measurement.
{"formula": "Sr5P8", "space_group": "C2/m", "property": "point defect", "of": {"defect": "Sr vacancy", "site": ["Sr", "2a", 0, 0, 0]}, "method": {"name": "r²SCAN+rVV10 supercell at one k-point, searched from several starting structures in PBEsol, corrected for its size, and set against HSE06's band edges", "program": "VASP 6.6.1, with our DFT code for the band edges and the permittivity, and pydefect 0.10.1 for the correction"}, "notes": ["Charges from +2 to −2 were calculated, in a supercell of 52 atoms whose images lie 11.4 Å apart. There, at one mean-value k-point, away from Γ, VASP relaxed 14 defect structures with PBEsol, and then, with r²SCAN+rVV10, the best at each charge that the defect held. A relaxation stops, often at its first step in the second functional, once it is predicted to gain under 4 meV more in the first or 8 meV in the second, and that gain is counted. One that runs out of steps may have up to 50 meV left. The size correction (after Kumagai and Oba) uses a static permittivity of 14 to 23 by axis. Of three sites it is on the one that is lowest at a charge of 0, by 0.15 and 0.83 eV in PBEsol. Its other charges were started only there, and on another site its levels may differ.", "Two or more of the vacancy's holes can bond the anions around it in many ways, and the search began from few of those. In our tests on cations' vacancies a wider one lowered some states by over 1 eV, and changed the stable charges of 25 of 38, mostly by adding a positive one low in the gap. So at the charges that hold that many holes the energy may be too high, and a stable charge or a level may be missing or wrong. Whether a charge more positive than −1 is stable isn't known, since that turns on an energy that this method can't give.", "Each charge's spin was chosen at a k-point that splits degenerate levels, and in PBEsol unless another came close there, so a higher one may be the true one.", "The remaining notes are on the crystal's structure and ground state.", "The gap in r²SCAN+rVV10 is typically 20 to 30% too narrow, by our tests."], "caution": "Some of these results are doubtful; see the notes after them.", "structure": {"cell": {"a": 7.219, "b": 12.406, "c": 7.826, "beta": 108.19}, "sites": [["Sr", "2a", 0, 0, 0], ["Sr", "4g", 0, 0.3234, 0], ["Sr", "4h", 0, 0.1651, 0.5], ["P", "4i", 0.2891, 0, 0.7391], ["P", "4i", 0.4481, 0, 0.3393], ["P", "8j", 0.2245, 0.3527, 0.7352]], "relaxed_in": "r²SCAN+rVV10", "starting_structure": "a calculated one, made by putting other elements into a structure from the Materials Project or the Crystallography Open Database and relaxing it with the learned potential PET-OMat"}, "values": {"host_band_gap_eV": 1.87, "stable_charges": null, "transition_levels": [{"charges": "-1/-2", "above_valence_band_eV": null, "below_conduction_band_eV": null}], "formation_energy_with_fermi_level_at_valence_band_top_eV": {"-1": null, "-2": 4.04}, "formation_energy_with_fermi_level_in_mid_gap_eV": 2.18, "growth_for_these_energies": {"favours_the_defect": "most", "chemical_potentials_from_elements_at_0_K_eV": {"Sr": -2.32}, "in_equilibrium_with": ["solid Sr₃P₄ from the Materials Project", "solid SrP₃ from the Materials Project"]}}, "ground_state": {"method": "r²SCAN+rVV10", "program": "our DFT code", "energy_above_hull_meV_per_atom": 5, "magnetic_order": "none"}, "notes_on_the_results": {"notes": ["Aligned by the mean electrostatic potential, HSE06's valence-band top lies 0.32 eV below r²SCAN+rVV10's, and its conduction-band bottom 0.14 eV above r²SCAN+rVV10's, whose gap is 1.41 eV with the supercell's settings. Unless it is said below, a deep level stays put while those edges move, so its depth changes by that edge's shift.", "The level (−1/−2) isn't settled: at a charge of −1, its hole might trap itself in so polar a crystal, and no distortion that would trap it was calculated.", "At a charge of 0, with two unpaired electrons and 74% of the atoms' spin on four P, its 8 nearest P (at first 3.00 to 3.49 Å away) move by under 0.05 Å on average. At a charge of −2, its 8 nearest P (at first 3.00 to 3.49 Å away) move by under 0.05 Å on average.", "These energies put the crystal 5 meV per atom above its competing phases of other formulas, which is within the functional's error, so it is taken as level with them, which narrows the chemical potentials' range or fixes them.", "These further numbers aren't settled. A state at a charge of −1 isn't counted, since a carrier might trap itself more deeply. If it is counted, then by r²SCAN+rVV10's own states, at +2, 0, −1 and −2, (0/−1) lies 0.47 eV above the valence-band top, and (−1/−2) lies 0.76 eV above the valence-band top.", "These numbers aren't settled, and are only for information. The charges that came out stable are 0 and −2. With the Fermi level at the valence-band top, the formation energy came out at 3.60 eV at a charge of +2, 2.81 eV at 0 and 3.91 eV or less at −1. A bound isn't a run's energy, but that of the next charge with a weakly bound carrier added. Counted from the valence-band top, the runs put the level (0/−2) at 0.62 eV."], "on_the_method": {"known_error": "This sort of defect wasn't checked systematically, but donors' levels deeper than 0.1 eV were 0.4 eV from measured ones on average, and anion vacancies' 0.6 eV; formation energies were 0.5 eV off for Schottky and Frenkel pairs, nearly all in halides, and a like calculation of neutral oxygen vacancies was 0.8 eV off."}}, "run_times": {"this_property": ["Our DFT code, r²SCAN single point, 2 runs (13 atoms): 5 s (30 k-points) and 23 s (120 k-points) on 4 vCPUs (AMD EPYC).", "Our DFT code, r²SCAN single point with band energies, 2 runs (13 atoms, 30 k-points): 6 s (bands at 46 k-points) and 10 s (bands at 78 k-points) on 16 vCPUs (AMD EPYC).", "Our DFT code, r²SCAN single point with band energies, 2 runs (13 atoms, 30 k-points): 13 s (bands at 10 k-points) and 14 s (bands at 30 k-points) on 4 vCPUs (AMD EPYC).", "Our DFT code, HSE06 single point with band energies (13 atoms, 48 k-points, bands at 6 k-points): 2.8 min on 16 vCPUs (AMD EPYC).", "Our DFT code, r²SCAN single point with band energies (13 atoms, 63 k-points, bands at 4 k-points): 12 s on 4 vCPUs (Intel Xeon).", "Our DFT code, r²SCAN DFPT Γ-point phonons, permittivity and Born charges with their ground state (13 atoms, 84 k-points, further k-points of its own for the field's response): 74 s on 16 vCPUs (AMD EPYC).", "pydefect, finite-size charge corrections, 12 runs: 2 to 4 s each on 4 vCPUs (AMD EPYC), summing to 27 s.", "Its runs, timed or not, include those on the perfect crystal, and any on an element, but not those behind its hull of competing phases."]}}